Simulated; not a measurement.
{"formula": "Ca2TeSe", "space_group": "R-3m", "property": "electronic permittivity and Born charges", "method": {"name": "HSE06 perturbation theory, with the ions held, on the structure from r²SCAN+rVV10", "program": "dft", "known_error": "In our tests of HSE06 on 19 crystals without moments, the electronic permittivity was typically 2% from the measured one, and at worst 35% too low."}, "notes": ["The indices and the reflectance, at normal incidence, hold well below the gap and above the vibrations, and the polarisability is by Clausius and Mossotti's relation. A single permittivity is a mean over directions, and the single index and the reflectance follow from the mean electronic permittivity. The principal indices are listed lowest first, and the birefringence is their spread.", "Tensors have x along a and y in the plane of a and b, and a Born tensor is that of the atom at its site's listed position, with a row for each direction of the field.", "The structure's stability wasn't tested in HSE06.", "The values leave out spin–orbit coupling.", "The remaining notes are on the crystal's structure and ground state.", "The gap in r²SCAN+rVV10 is typically 20 to 30% too narrow, by our tests.", "With spin–orbit coupling a gap in r²SCAN+rVV10 is usually too narrow, so it needn't be nearer the real one than the gap without."], "values": {"electronic_permittivity": 5.46, "refractive_index": 2.34, "principal_refractive_indices": [2.33, 2.34, 2.34], "birefringence": 0.01, "reflectance_below_the_gap": 0.16, "electronic_polarisability_Å3_per_formula_unit": 16.4, "electronic_permittivity_tensor": [[5.48, 0, 0], [0, 5.48, 0], [0, 0, 5.43]], "born_charges_e": [{"site": "Ca", "mean": 2.33, "tensor": [[2.32, 0, 0], [0, 2.32, 0], [0, 0, 2.34]]}, {"site": "Te", "mean": -2.23, "tensor": [[-2.22, 0, 0], [0, -2.22, 0], [0, 0, -2.26]]}, {"site": "Se", "mean": -2.42, "tensor": [[-2.42, 0, 0], [0, -2.42, 0], [0, 0, -2.43]]}]}, "structure": {"cell": {"a": 4.328, "c": 21.281}, "sites": [["Ca", "6c", 0, 0, 0.2445], ["Te", "3a", 0, 0, 0], ["Se", "3b", 0, 0, 0.5]], "relaxed_in": "r²SCAN+rVV10", "starting_structure": "a calculated one from the Alexandria database"}, "ground_state": {"method": "r²SCAN+rVV10", "program": "dft", "energy_above_hull_meV_per_atom": 21, "magnetic_order": "none"}, "run_times": {"this_property": ["HSE06 single point (4 atoms, 32 k-points): 6 s on 16 vCPUs (AMD EPYC).", "HSE06 DFPT permittivity and Born charges with their ground state (4 atoms, 32 k-points, 864-point k-mesh for the field's response in a reduced basis, 3×3×3 k-mesh for the exact exchange in that response): 4.0 min on 32 vCPUs (AMD EPYC).", "Together these used 2.2 vCPU-hours."]}}